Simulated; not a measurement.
{"formula": "Cd2Sn2Sb3As", "space_group": "C2", "property": "surface energy and work function", "of": {"face": "(1 1 0)", "terminations": ["Sb, with Cd at 0.59 Å beneath it as cut", "Cd, with As at 0.71 Å beneath it as cut"]}, "method": {"name": "r²SCAN+rVV10 on a slab", "program": "dft", "known_error": "In our r²SCAN tests, work functions were 0.2 eV too low on average and up to 0.7 (37 faces of 16 crystals), and five elements' mean surface energies within 21% of measurement; compounds' are untested."}, "notes": ["The surface stress is rough: in our test on one face of a metal, it went from 0.8 to 1.9 N/m with the mesh and the thickness.", "The cut breaks 4.4 Cd–Sb (2.80 to 2.83 Å), 2.2 Cd–As (2.65 Å) and 2.2 Sn–Sb (2.81 Å) bonds per nm², for the two new faces together.", "The slab's two sides differ, so its energy and stress are their means, and any pair of numbers is in the order of the terminations.", "The slab is bare and stoichiometric. A learned potential (PET-OMat) chose its cut and starting positions, from which r²SCAN+rVV10 relaxed it, with its middle held. A reconstruction may have been missed, and no other thickness was tried.", "The values leave out spin–orbit coupling."], "caution": "Some of these results are doubtful; see the notes after them.", "values": {"mean_surface_energy_J_per_m2": 0.61, "work_function_eV": [4.2, 4.83], "mean_tensile_surface_stress_averaged_over_directions_N_per_m": 1.0, "outer_atoms_move_out_from_slab_middle_A": [{"Sb": -0.07}, {"Cd": -1.04}]}, "structure": {"cell": {"a": 14.137, "b": 6.447, "c": 6.411, "beta": 116.45}, "sites": [["Cd", "4c", 0.1186, 0, 0.8557], ["Sn", "4c", 0.1219, 0.5242, 0.3823], ["Sb", "2a", 0, 0.2658, 0], ["Sb", "4c", 0.2497, 0.2648, 0.7544], ["As", "2b", 0, 0.7587, 0.5]], "relaxed_in": "r²SCAN+rVV10", "starting_structure": "a calculated one from the Open Quantum Materials Database", "slab": {"atoms": 24, "thickness_A": 17.2, "surface_cell": {"a": 6.41, "b": 7.77, "gamma": 113.9}}}, "ground_state": {"method": "r²SCAN+rVV10", "program": "dft", "energy_above_hull_meV_per_atom": 9, "magnetic_order": "none"}, "notes_on_the_results": {"notes": ["Relaxing forms new Sb–Sb bonds of 3.06 Å.", "It moves Cd atoms by up to 1.1 Å, so the values are of a face that has rearranged, and may no longer end as it was cut.", "Another cut of this face gives 0.61 J/m², as the mean of its two sides.", "The remaining notes are on the crystal's structure and ground state.", "The ground state's bands, in r²SCAN+rVV10, touch or overlap only slightly, and that functional can close a real gap."]}, "run_times": {"this_property": ["The learned potential PET-OMat, first guess at the structure, which DFT may not use (8 atoms): 10 s on 4 vCPUs (AMD EPYC).", "The learned potential PET-OMat, screening and relaxations of candidate slabs, 4 runs (at most 112 atoms): from 46 s (1 face) to 4.2 min (15 faces) on 16 vCPUs, summing to 6.9 min.", "r²SCAN+rVV10 relaxation in a fixed cell, 5 runs (cell with vacuum): from 91 s (16 atoms, 36 k-points, 6 steps) to 3.6 min (32 atoms, 18 k-points, 12 steps) on 16 vCPUs (AMD EPYC), summing to 12 min.", "r²SCAN+rVV10 single point, 9 runs: from 51 s (8 atoms, 756 k-points) to 2.0 min (16 atoms, 495 k-points) on 16 vCPUs (AMD EPYC), summing to 13 min.", "r²SCAN+rVV10 single point with band energies, 2 runs (cell with vacuum): 1.8 min (24 atoms, 42 k-points, bands at 17 k-points) and 2.2 min (32 atoms, 45 k-points, bands at 14 k-points) on 16 vCPUs (AMD EPYC).", "Together these used 9.5 vCPU-hours.", "These runs were for 5 cuts of its faces together."]}}